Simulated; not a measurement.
{"formula": "La3CuGeSe7", "space_group": "P6_3", "property": "relaxed structure and ground state", "method": {"name": "vdW-DF3-opt2", "program": "VASP 6.6.1", "in_general": "The crystal is relaxed with density functional theory in VASP, a plane-wave PAW code, using vdW-DF3-opt2, a nonlocal van der Waals functional, with spin. DFT starts from a learned potential's guess (PET-MAD or PET-OMat) where that lies near the starting structure, and from the starting structure too where the guess goes far. A few collinear magnetic orders are tried wherever a moment survives, and the relaxation keeps the starting symmetry unless such an order lowers it. All this is at 0 K, for perfectly ordered crystals, without zero-point energy, spin–orbit coupling or a Hubbard U. VASP gives the energies, forces and stresses, and our own optimiser moves the atoms and the cell, with the stress corrected for the finite cutoff."}, "structure": {"cell": {"a": 10.693, "c": 6.134}, "sites": [["La", "6c", 0.1315, 0.3561, 0], ["Cu", "2a", 0, 0, 0.0258], ["Ge", "2b", "1/3", "2/3", 0.4163], ["Se", "2b", "1/3", "2/3", 0.7996], ["Se", "6c", 0.0944, 0.2553, 0.5142], ["Se", "6c", 0.097, 0.5776, 0.2625]], "relaxed_in": "vdW-DF3-opt2", "starting_structure": "a measured one from the Crystallography Open Database", "before_relaxation": {"space_group": "P6_3", "cell": {"a": 10.725, "c": 6.133}, "sites": [["La", "6c", 0.1296, 0.3563, 0], ["Cu", "2a", 0, 0, 0.0308], ["Ge", "2b", "1/3", "2/3", 0.4151], ["Se", "2b", "1/3", "2/3", 0.794], ["Se", "6c", 0.0925, 0.2543, 0.5158], ["Se", "6c", 0.1014, 0.5807, 0.2646]]}}, "values": {"volume_Å3_per_atom": 25.31, "density_g_per_cm3": 6.05, "formation_energy_eV_per_atom": -1.441, "band_gap_eV": 1.08, "least_direct_gap_eV": 1.13, "magnetic_order": "none"}, "measured": ["Measured at an unlisted temperature: a = 10.725 Å and c = 6.133 Å (Journal of Alloys and Compounds 335, 5, 2002; COD 1531982). The relaxed volume is 0.6% smaller. In the measured cell, the relaxed fractional coordinates put every atom within 0.05 Å of its measured place."], "notes_on_the_results": {"notes": ["Relaxed La₃CuGeSe₇: space group P6_3, 24 atoms in the primitive cell, 25.31 Å³ per atom, 6.05 g/cm³", "Neighbours: La has 8 Se at 2.98 to 3.29 Å and 1 Cu at 3.34 Å. Cu has 3 Se at 2.39 Å, 2 Cu at 3.07 Å and 3 La at 3.34 Å [CuSe₃ trigonal plane]. Ge has 4 Se (1 at 2.35 and 3 at 2.40 Å) [GeSe₄ tetrahedron, angles 106 to 113°]. Se1 has 1 Ge at 2.35 Å and 3 La at 3.17 Å. Se2 has 1 Cu at 2.39 Å and 4 La (2 at 2.98, 1 at 3.13 and 1 at 3.29 Å). Se3 has 1 Ge at 2.40 Å and 3 La (1 at 3.04, 1 at 3.14 and 1 at 3.21 Å). The shortest La–Ge distance is 3.88 Å.", "Formation energy: −1.441 eV per atom, from double hcp La (space group P6_3/mmc), fcc Cu (space group Fm-3m), Ge (space group Fd-3m) and trigonal Se (space group P3_121).", "Magnetism: no moments survive from a start with parallel spins.", "Band gap (vdW-DF3-opt2): 1.08 eV, indirect, from a point near k = (0, 0, 0.1) to a point near k = (0, 0, 0.34). At their nearest, the two edges' k-points lie 0.25 Å⁻¹ apart. The least direct gap is 1.13 eV, at a point near k = (0, 0, 0.33). Here k is in the reciprocal axes of the conventional cell."]}, "run_times": {"this_calculation": ["The learned potential PET-MAD, first guess at the structure, which DFT may not use (24 atoms): 16 s on 4 vCPUs (Intel Xeon).", "VASP, vdW-DF3-opt2 single point, 2 runs (24 atoms): 3.3 min (45 k-points) and 16 min (12 k-points, spin-polarised, light settings) on 32 vCPUs.", "The learned potential PET-OMat, finite-difference Hessian to precondition DFT's relaxation (24 atoms): 11 s on 4 vCPUs (AMD EPYC).", "VASP, vdW-DF3-opt2 relaxation (24 atoms, 12 k-points, 5 steps): 7.3 min on 32 vCPUs (Intel Xeon).", "VASP, vdW-DF3-opt2 single point with band energies (24 atoms, 36 k-points, bands at 56 k-points): 14 min on 32 vCPUs (Intel Xeon).", "Together these used 22 vCPU-hours."]}}